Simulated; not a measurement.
{"formula": "Pd6Zn5", "space_group": "Immm", "property": "Bader charges", "method": {"name": "r²SCAN, with Bader's analysis of the density", "program": "our DFT code", "known_error": "In our tests on over 100 crystals, our DFT code's and VASP's mean charges of an element differed by 0.01 e in the median, and by about 0.3 e at most, in perchlorates, where our DFT code's match a calculation with all the electrons."}, "notes": ["Sites are numbered by element in the order of the structure's list, and are given only where an element's atoms differ by 0.05 e or more.", "A Bader charge is not an oxidation state: in a salt it's usually smaller, and in an alloy it also counts how the atoms share the space.", "Our own script averages the atoms' charges, and gives any maximum of the density on a bond between two like atoms of a non-metal or metalloid to those atoms.", "Electrons between the atoms, as in an electride, count as an atom's unless the density has a maximum there."], "structure": {"cell": {"a": 4.234, "b": 5.978, "c": 12.643}, "sites": [["Pd", "4g", 0, 0.2575, 0], ["Pd", "8l", 0, 0.2454, 0.3358], ["Zn", "2b", 0, 0.5, 0.5], ["Zn", "4i", 0, 0, 0.165], ["Zn", "4j", 0.5, 0, 0.3326]], "relaxed_in": "r²SCAN", "starting_structure": "a calculated one from the Alexandria database"}, "values": {"mean_charges_e": {"Pd": -0.4, "Zn": 0.47}, "charges_of_unlike_sites_e": {"Pd1": -0.36, "Pd2": -0.41}, "mean_basin_volumes_Å3": {"Pd": 17.5, "Zn": 11.0}}, "ground_state": {"method": "r²SCAN", "program": "our DFT code", "energy_above_hull_meV_per_atom": 46, "magnetic_order": "none"}, "run_times": {"this_property": ["Our DFT code, r²SCAN single point with Bader charges (11 atoms, 540 k-points): 35 s on 4 vCPUs (AMD EPYC)."]}}